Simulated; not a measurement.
{"formula": "TaNi2Se2S", "space_group": "P2_1/m", "property": "optical response and colour of a metal", "method": {"name": "r²SCAN+rVV10", "program": "dft", "known_error": "In our tests on 21 metals, its reflectance near 633 nm missed the measured one by 4 percentage points in the median, but by 19 to 28 in copper, TiN and AuAl₂, and in an earlier test by 38 in VN."}, "notes": ["The spectrum is that of independent particles, without local fields or spin–orbit coupling. The free electrons' damping isn't calculated, but taken as 0.1 eV. The transitions between bands are smeared by 0.1 eV, and their lifetimes, which would smooth peaks and dips, are left out.", "A reflectance is a flat surface's at normal incidence, and the colour is that of its mirror reflection in daylight. They and ε are means over polarisations. The film is free-standing and has that mean ε, and the sunlight is AM1.5G. The sphere is far smaller than the wavelength, and a value for a range is a mean over photon energy.", "Local fields would change ε most for light polarised perpendicular to its layers.", "The lowest plasmon is taken as the first energy at which ε₁ rises through zero with an ε₂ under 2, or under 5 if that zero is sharp. The strongest peak of energy loss can lie far higher. Over 8 eV ε₁ often grazes zero, so the plasmon can be many eV wide, and another zero could have counted. Its energy hasn't been tested against measurement."], "structure": {"cell": {"a": 6.834, "b": 3.541, "c": 9.487, "beta": 104.05}, "sites": [["Ni", "2e", 0.0614, 0.25, 0.4315], ["Ni", "2e", 0.5879, 0.25, 0.0856], ["Ta", "2e", 0.2176, 0.25, 0.7084], ["Se", "2e", 0.7119, 0.25, 0.4901], ["Se", "2e", 0.9572, 0.25, 0.1683], ["S", "2e", 0.5563, 0.25, 0.8417]], "relaxed_in": "r²SCAN+rVV10", "starting_structure": "a calculated one, made by putting other elements into a structure from the Materials Project or the Crystallography Open Database and relaxing it with the learned potential PET-OMat"}, "values": {"unscreened_plasma_energy_of_free_electrons_eV": 1.73, "least_unscreened_plasma_energy_over_polarisations_eV": 0.96, "polarisation_of_plasmon_and_onset": "in the direction in which the crystal conducts best", "lowest_plasmon_eV": 20.44, "interband_onset_eV": null, "reflectance_percent": {"450 nm": 39, "550 nm": 38, "633 nm": 37, "650 nm": 37}, "permittivity_at_633_nm": {"ε1": 11, "ε2": 10}, "interband_ε2": {"0.5 eV": 22, "0.75 eV": 14, "1 eV": 6.5, "1.25 eV": 6.8, "1.5 eV": 6.3, "2 eV": 10, "3 eV": 12, "5 eV": 4.8}, "colour_CIELAB": {"L*": 68, "a*": 1, "b*": -2, "C*": 2}, "sunlight_absorbed_by_an_opaque_piece_percent": 63, "daylight_through_a_10_nm_film_percent": 36, "width_of_hyperbolic_range_eV": 0.0, "absorption_of_a_small_sphere_in_water_um2_per_um3": {"400 to 700 nm": 10, "700 to 1350 nm": 5.2}, "mean_interband_ε2_from_800_to_2500_nm": 9.7}, "ground_state": {"method": "r²SCAN+rVV10", "program": "dft", "energy_above_hull_meV_per_atom": 42, "magnetic_order": "none"}, "notes_on_the_results": {"notes": ["The free electrons' plasma energy is 1.73 eV (2.5 along b, 1.4 at 28° from a and 1.0 at 13° from c). The plasmon is given for light polarised in the direction in which the crystal conducts best. That polarisation's ε₁ first rises through zero at 1.04 eV, but with an ε₂ of 10 that is too damped to count as a plasmon. The lowest zero that is sharp, or has little loss, is the plasmon at 20.44 eV.", "Up to 8 eV, the mean ε₂ of the transitions between bands has local peaks of 13 at 2.8 eV and 9.1 at 6.4 eV. For light polarised in the direction in which the crystal conducts best, the ε₂ of the transitions between bands is already over 1 at 0.3 eV, the lowest energy that is looked at, so no onset is given. A clear window, in which it stays under 1 just above the plasmon, is looked for only where the plasmon lies under 5 eV.", "At 633 nm, by axis, ε is 7.6 + 13i along b, 8.2 + 4.0i at 28° from a and 17 + 14i at 43° from c. Depending on the polarisation, the reflectance runs from 26 to 44%, a contrast of 18 points.", "Between 0.5 and 5 eV, a small sphere of it in water absorbs with its most prominent peak at 4.47 eV, where its cross-section for each volume is 54 μm² per μm³ and ε is −0.90 + 4.9i for the polarisation that absorbs most. The sphere's plasmon needs ε₁ near −3.5 and a small ε₂.", "From 3.05 eV to 4.65 eV, ε₁ is negative for one polarisation and positive for another, and that is the widest of several such stretches. But to count as hyperbolic it has to be larger in size than ε₂ in both, and no such range is 0.05 eV wide. Within that stretch it comes nearest at 3.52 eV, where ε is −5.5 + 11i at 41° from c and 6.6 + 3.9i at 27° from a."]}, "run_times": {"this_property": ["r²SCAN+rVV10 single point with independent-particle optics (12 atoms, 280 k-points, 140-point k-mesh for the optics, 183 bands, k·p interpolation between the k-points): 60 s on 16 vCPUs (AMD EPYC)."]}}